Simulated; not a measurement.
{"formula": "Ti4VRu3", "space_group": "Pmmm", "property": "Mössbauer parameters", "of": {"nucleus": "99Ru"}, "method": {"name": "r²SCAN", "program": "dft", "known_error": "In our tests its isomer shifts missed 11 measured ones by 0.06 mm/s on average, of a range of 1.9."}, "notes": ["The parameters are for atoms at rest. Velocities are for the γ ray of 89.4 keV. The coupling is eQVzz, for the excited level's tabulated quadrupole moment Q of +231 mb (Stone, IAEA, INDC(NDS)-0833, 2021). A site's number counts its element's sites in the structure's order.", "The hyperfine field rests on the calculated magnetic order, leaves out its orbital and dipolar parts, which can be as large, and isn't given as a value. In our tests on two oxides, with parallel spins, it was 0.9 and 2.9 times the measured one.", "The isomer shift is against Ru metal, from the density at the nucleus by a straight line that is fitted to the measured shifts of 11 sites. Four of those are complex ions, which we calculated in salts of our own choice. We haven't compared this nucleus's calculated couplings with measured ones.", "The gradients are those of the magnetic state, whose order, uneven filling of the orbitals or slight distortion can give a site a gradient or an asymmetry that the structure's symmetry forbids.", "The remaining notes are on the crystal's structure and ground state.", "r²SCAN can give a metal moments that are too large, or that the real one lacks, and can choose the wrong order."], "structure": {"cell": {"a": 3.085, "b": 4.361, "c": 8.75}, "sites": [["Ti", "1a", 0, 0, 0], ["Ti", "1c", 0, 0, 0.5], ["Ti", "2r", 0, 0.5, 0.2565], ["V", "1f", 0.5, 0.5, 0], ["Ru", "1h", 0.5, 0.5, 0.5], ["Ru", "2s", 0.5, 0, 0.2496]], "relaxed_in": "r²SCAN", "starting_structure": "a calculated one from the Alexandria database"}, "values": {"sites": {"Ru1": {"isomer_shift_mm_per_s": 0.04, "quadrupole_coupling_mm_per_s": -0.13, "Vzz_1e21_V_per_m2": -1.7, "asymmetry": 0.74, "Vzz_axis": "along b", "contact_hyperfine_field_T": null}, "Ru2": {"isomer_shift_mm_per_s": 0.06, "quadrupole_coupling_mm_per_s": 0.12, "Vzz_1e21_V_per_m2": 1.52, "asymmetry": 0.25, "Vzz_axis": "along a", "contact_hyperfine_field_T": null}}, "mean_isomer_shift_mm_per_s": 0.05}, "ground_state": {"method": "r²SCAN", "program": "dft", "energy_above_hull_meV_per_atom": 0, "magnetic_order": "antiferromagnetic"}, "notes_on_the_results": {"notes": ["At Ru1 the calculation gives a contact hyperfine field of size 3.1 T.", "At Ru2, a coarser mesh of k-points changes the quadrupole coupling by 0.01 mm/s.", "At Ru2 the calculation gives a contact hyperfine field of size 14.2 T.", "By Löwdin's projections, Ru1's d orbitals hold 7.44 electrons, and dxy + dx²−y² − (dxz + dyz)/2 − dz² is −0.01, with z along the axis of Vzz; Ru2's d orbitals hold 7.43 electrons, and dxy + dx²−y² − (dxz + dyz)/2 − dz² is 0.00, with z along the axis of Vzz. These counts move charge from anions to cations, so they compare only between sites with like neighbours, and to about 0.03 electron. A positive imbalance makes Vzz more positive, but uneven p orbitals, which aren't counted, often outweigh it."]}, "run_times": {"this_property": ["r²SCAN single point with electric field gradients, 2 runs (16 atoms, spin-polarised): 42 s (360 k-points) and 68 s (864 k-points) on 16 vCPUs (AMD EPYC).", "r²SCAN single point (16 atoms, 384 k-points, spin-polarised): 46 s on 16 vCPUs (AMD EPYC).", "Together these used 42 vCPU-minutes."]}}